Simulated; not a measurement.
{"formula": "AcBeBrF4", "space_group": "C2/m", "property": "effective masses", "method": {"name": "r²SCAN without spin–orbit coupling or phonons, as the bare bands' conductivity masses, averaged over each edge's carriers at 300 K", "program": "The DFT code and BoltzTraP2 26.3.1", "known_error": "In our tests against HSE06 with spin–orbit coupling, r²SCAN's mean masses were 8% off for the electrons of 12 semiconductors and 13% off for the holes of nine, which were mostly too light."}, "notes": ["A carrier's mass is the harmonic mean over directions.", "The distance to the next band is the least at one k-point, among the states within 0.1 eV of the edge.", "Spin–orbit coupling on its heavy atoms can change the masses markedly.", "Values are capped at 50 mₑ. A heavier mass is only rough, and the interpolation's noise can make it far too light.", "Coordinates of k are in the reciprocal axes of the conventional cell.", "The remaining notes are on the crystal's structure and ground state.", "The gap of a halide in r²SCAN is typically 25 to 35% too narrow, by our tests."], "structure": {"cell": {"a": 10.466, "b": 7.269, "c": 6.909, "beta": 102.79}, "sites": [["Be", "4i", 0.1293, 0, 0.2507], ["Ac", "4i", 0.2567, 0, 0.8348], ["Br", "4i", 0.4622, 0, 0.2435], ["F", "4i", 0.0184, 0, 0.7724], ["F", "4i", 0.1998, 0, 0.4701], ["F", "8j", 0.1749, 0.1684, 0.1333]], "relaxed_in": "r²SCAN", "starting_structure": "a calculated one from the Alexandria database"}, "values": {"electron_mass_mₑ": 0.49, "electron_masses_by_direction_mₑ": {"along b": 0.45, "at 2° from [101]": 0.5, "at 22° from c": 0.53}, "electron_density_of_states_mass_mₑ": 0.49, "effective_density_of_conduction_states_at_300_K_per_cm3": 8.5e+18, "conduction_bottom_at": "Γ", "distance_to_the_next_conduction_band_eV": 1.12, "hole_mass_mₑ": 1.4, "hole_masses_by_direction_mₑ": {"along c": 0.46, "normal to the bc plane": "over 50", "along b": "over 50"}, "hole_density_of_states_mass_mₑ": 7.6, "effective_density_of_valence_states_at_300_K_per_cm3": 5.3e+20, "valence_top_at": "zone-boundary point k = (1, 0, 0)", "distance_to_the_next_valence_band_eV": 0.7}, "ground_state": {"method": "r²SCAN", "program": "dft", "energy_above_hull_meV_per_atom": 63, "magnetic_order": "none"}, "notes_on_the_results": {"notes": ["Holes, whose edge lies at the zone-boundary point k = (1, 0, 0): 0.46 mₑ along c, 180 normal to the bc plane and 350 along b, with a harmonic mean of 1.38. Their density-of-states mass, with all bands and valleys, is 7.64 mₑ. At the edge's own wavevector, the next band lies 0.81 eV lower. Among the states within 0.1 eV of the edge, that vertical distance falls to about 0.70 eV."]}, "run_times": {"this_property": ["r²SCAN single point with band energies, 6 runs (14 atoms, 48 k-points): from 7 s (bands at 57 k-points) to 35 s (bands at 256 k-points) on 16 vCPUs, summing to 2.2 min.", "BoltzTraP2, band interpolation and Boltzmann transport (14 atoms, 2 bands, 769 irreducible k-points): 27 s on 4 vCPUs (AMD EPYC).", "Together these used 37 vCPU-minutes."]}}